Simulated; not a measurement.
{"formula": "TbFeO3", "space_group": "Pnma", "property": "relaxed structure and ground state", "method": {"name": "r²SCAN", "program": "our DFT code", "in_general": "The crystal is relaxed with density functional theory in our DFT code, a plane-wave PAW code, using r²SCAN, a meta-GGA functional, with spin. DFT starts from a learned potential's guess (PET-MAD or PET-OMat) where that lies near the starting structure, and from the starting structure too where the guess goes far. A few collinear magnetic orders are tried wherever a moment survives, and the relaxation keeps the starting symmetry unless such an order lowers it. All this is at 0 K, for perfectly ordered crystals, without zero-point energy, spin–orbit coupling, a Hubbard U or long-range dispersion forces.", "caveats": ["Holding 4f in the core leaves false steps in formation energy. Beyond La's own error against measurement, our sesquioxides in plain r²SCAN are bound too weakly by 0.4 eV for each Pr, 0.25 for Nd and 0.1 for Sm, and too strongly by up to 0.1 for Tb to Er and 0.2 for Tm.", "The steps are smaller in alloys. The energy above competing phases mostly cancels these steps. A frozen 4f shell overstates the lanthanides' contraction. In our r²SCAN tests against measured cells, insulators' volumes were typically 2% too large with Pr or Nd and 1 to 2% too small with Dy to Tm, against 0.5% too large with Y, La or Lu.", "Our PAW files hold the 4f electrons of Tb in the core, as those of a trivalent ion, so its 4f moments and levels are left out unless a method treats that shell by name."]}, "notes": ["Tb is calculated as trivalent, with its 4f electrons held in the core, so their moment and levels are left out. Its PAW file is pslibrary's, regenerated by Quantum ESPRESSO 7.5's atomic code with an added f projector that was set by agreement with VASP.", "Holding 4f in the core leaves false steps in formation energy. Beyond La's own error against measurement, our sesquioxides in plain r²SCAN are bound too weakly by 0.4 eV for each Pr, 0.25 for Nd and 0.1 for Sm, and too strongly by up to 0.1 for Tb to Er and 0.2 for Tm. Gd's and Lu's, with 4f in the valence, are 0.15 and 0.2 too weak on that scale. The steps are smaller in alloys. The energy above competing phases mostly cancels these steps. A frozen 4f shell overstates the lanthanides' contraction. In our r²SCAN tests against measured cells, insulators' volumes were typically 2% too large with Pr or Nd and 1 to 2% too small with Dy to Tm, against 0.5% too large with Y, La or Lu."], "values": {"volume_Å3_per_atom": 11.27, "density_g_per_cm3": 7.74, "band_gap_eV": 1.65, "least_direct_gap_eV": 1.65, "magnetic_order_without_4f_moments": "antiferromagnetic", "net_spin_moment_without_4f_moments_μB_per_formula_unit": 0.0, "largest_atomic_spin_moment_without_4f_moments_μB": 3.8}, "structure": {"cell": {"a": 5.61, "b": 7.609, "c": 5.281}, "sites": [["Tb", "4c", 0.0695, 0.25, 0.4811], ["Fe", "4a", 0, 0, 0], ["O", "4c", 0.4633, 0.25, 0.6084], ["O", "8d", 0.1962, 0.5558, 0.6939]], "relaxed_in": "r²SCAN", "starting_structure": "a measured one from the Crystallography Open Database", "before_relaxation": {"space_group": "Pnma", "cell": {"a": 5.602, "b": 7.635, "c": 5.326}, "sites": [["Tb", "4c", 0.066, 0.25, 0.4815], ["Fe", "4a", 0, 0, 0], ["O", "4c", 0.458, 0.25, 0.61], ["O", "8d", 0.194, 0.553, 0.692]]}}, "measured": ["Measured at an unlisted temperature: a = 5.602 Å, b = 7.635 Å and c = 5.326 Å (Bertaut et al., Solid State Communications, 1967; COD 1008091). The relaxed volume is 1.0% smaller. In the measured cell, the relaxed fractional coordinates put every atom within 0.04 Å of its measured place."], "notes_on_the_results": {"notes": ["Relaxed TbFeO₃: space group Pnma, 20 atoms in the primitive cell, 11.27 Å³ per atom, 7.74 g/cm³", "Neighbours: Tb has 8 O at 2.25 to 2.68 Å [1 more O at 3.17 Å]. Fe has 6 O (4 at 2.00 and 2 at 2.03 Å) [FeO₆ octahedron]. O1 has 2 Fe at 2.00 Å (145° apart) and 2 Tb at 2.25 and 2.31 Å. O2 has 2 Fe at 2.00 and 2.03 Å (145° apart) and 3 Tb (1 at 2.29, 1 at 2.49 and 1 at 2.68 Å). The shortest Tb–Fe distance is 3.08 Å, Tb–Tb 3.72 Å and Fe–Fe 3.80 Å.", "Formation energy: −2.829 eV per atom, from hcp Tb (space group P6_3/mmc), ferromagnetic bcc Fe (space group Im-3m) and O₂ molecules.", "Magnetism: antiferromagnetic, with no net moment. Spins are opposed in all of the Fe–Fe pairs at 3.80 Å and in all at 3.85 Å. The spins form alternating (110) layers, 2.3 Å apart. The pairs that O bridges at over 140° are Fe–O–Fe at 3.80 Å (145°) and 3.85 Å (145°), all opposed. The moments within atomic spheres, whose radii are about 0.4 of each atom's shortest bond and so grow with it, are Fe ±3.80 μB. Tb's 4f moment is left out, since its 4f electrons are held in the core.", "This is the lowest state found from 18 collinear starts. On the structure relaxed from parallel spins, rougher runs with fewer k-points give the states these energies in meV per Fe, by the share of Fe–Fe pairs that are opposed: this order (all at 3.82 Å, all at 3.87 Å and none at 5.30 Å), −274; half at 3.82 Å, all at 3.87 Å and none at 5.30 Å, −237; none at 3.82 Å, all at 3.87 Å and none at 5.30 Å, −197; all at 3.82 Å, half at 3.87 Å and none at 5.30 Å, −196; parallel, 0. With each relaxed and with the full k-points, this state lies 283 meV per Fe below parallel spins. The list leaves out further states, from −193 up.", "Band gap (r²SCAN): 1.65 eV, direct, at the zone-boundary point k = (0, 0.5, 0.5). Here k is in the reciprocal axes of the conventional cell."]}, "run_times": {"this_calculation": ["The learned potential PET-OMat, first guess at the structure, which DFT may not use (20 atoms): 7 s on 4 vCPUs (AMD EPYC).", "Our DFT code, r²SCAN single point, 5 runs (20 atoms): from 15 s (72 k-points, light settings) to 39 s (72 k-points, spin-polarised, light settings) on 4 vCPUs, summing to 2.5 min.", "Our DFT code, r²SCAN single point, 19 runs (spin-polarised): from 6 s (20 atoms, 72 k-points, light settings) to 33 s (20 atoms, 192 k-points) on 16 vCPUs, summing to 5.4 min.", "Our DFT code, r²SCAN relaxation, 2 runs (20 atoms, spin-polarised): 38 s (90 k-points, 6 steps) and 45 s (36 k-points, 7 steps) on 16 vCPUs.", "Our DFT code, r²SCAN single point with band energies, 2 runs (20 atoms, 180 k-points, spin-polarised): 30 s (bands at 102 k-points) and 35 s (bands at 20 k-points) on 16 vCPUs.", "Together these used 2.3 vCPU-hours."]}}